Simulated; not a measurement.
{"formula": "Lu4Zr3O12", "space_group": "P1", "property": "point defect", "of": {"defect": "Cr on Zr's site", "site": ["Zr", "1a", 0.3924, 0.6916, 0.8607]}, "method": {"name": "r²SCAN supercell at one k-point, searched from several starting structures in PBEsol, corrected for its size, and set against HSE06's band edges", "program": "VASP 6.6.1, with our DFT code for the band edges and the permittivity, and pydefect 0.10.1 for the correction", "known_error": "Twenty-nine levels of Ti to Cu, nearly all in tetrahedral semiconductors, were 0.2 eV from measured ones on average, but both in gaps of over 3.5 eV were 0.8 too high; formation energies were 0.5 eV off for Schottky and Frenkel pairs, nearly all in halides, and a like calculation of neutral oxygen vacancies was 0.8 eV off."}, "notes": ["Only the nearest neighbours are listed, so longer bonds may be left out.", "The remaining notes are on the crystal's structure and ground state.", "The gap in r²SCAN is typically 20 to 30% too narrow, by our tests."], "caution": "Some of these results are doubtful; see the notes after them.", "structure": {"cell": {"a": 6.299, "b": 6.316, "c": 6.323, "alpha": 99.11, "beta": 99.59, "gamma": 99.35}, "sites": [["Lu", "1a", 0, 0, 0], ["Lu", "1a", 0.0888, 0.5499, 0.2497], ["Lu", "1a", 0.5334, 0.2961, 0.1751], ["Lu", "1a", 0.7014, 0.8251, 0.469], ["Zr", "1a", 0.2505, 0.0791, 0.5487], ["Zr", "1a", 0.3924, 0.6916, 0.8607], ["Zr", "1a", 0.7807, 0.3843, 0.7216], ["O", "1a", 0.0733, 0.5954, 0.9026], ["O", "1a", 0.2138, 0.256, 0.2942], ["O", "1a", 0.3155, 0.7618, 0.544], ["O", "1a", 0.3358, 0.0069, 0.9359], ["O", "1a", 0.4482, 0.3698, 0.7642], ["O", "1a", 0.4697, 0.6304, 0.1752], ["O", "1a", 0.5707, 0.1211, 0.4586], ["O", "1a", 0.7136, 0.7542, 0.8036], ["O", "1a", 0.817, 0.5025, 0.442], ["O", "1a", 0.8163, 0.2733, 0.0268], ["O", "1a", 0.9744, 0.125, 0.6782], ["O", "1a", 0.9806, 0.8699, 0.2945]], "relaxed_in": "r²SCAN", "starting_structure": "a guess, made by putting other elements into another crystal's structure, and relaxing or resizing it with learned potentials"}, "values": {"stable_charges": null, "transition_levels": null, "formation_energy_with_fermi_level_at_valence_band_top_eV": null, "formation_energy_with_fermi_level_in_mid_gap_eV": null}, "ground_state": {"method": "r²SCAN", "program": "our DFT code", "energy_above_hull_meV_per_atom": 0, "magnetic_order": "none"}, "notes_on_the_results": {"notes": ["Charges from +2 to −4 were calculated, in a supercell of 76 atoms whose images lie 9.6 Å apart. There, at one mean-value k-point, away from Γ, VASP relaxed 50 defect structures with PBEsol, and then, with r²SCAN, the best at each charge that the defect held. A relaxation stops, often at its first step in the second functional, once it is predicted to gain under 4 meV more in the first or 8 meV in the second, and that gain is counted. One that runs out of steps may have up to 50 meV left. The size correction (after Kumagai and Oba) uses a static permittivity of 19 to 23 by axis. Of three sites it is on the one that is lowest at a charge of +2, by 0.61 and 0.82 eV in PBEsol. Its other charges were started only there, and on another site its levels may differ.", "The band edges are HSE06's, by our DFT code, 6.0 eV apart. Aligned by the mean electrostatic potential, HSE06's valence-band top lies 0.89 eV below r²SCAN's, and its conduction-band bottom 0.39 eV above r²SCAN's, whose gap is 4.67 eV with the supercell's settings. Unless it is said below, a deep level stays put while those edges move, so its depth changes by that edge's shift.", "The defect's levels aren't settled, since r²SCAN puts Lu's 4f levels so high that they make much of the valence-band top, and would take a hole that belongs elsewhere.", "What follows is what came out all the same, and none of it is settled. As the Fermi level rises through the gap, the defect's charge goes from +2 to +1, then 0, then −1, then −2, then −3, then −4. (+2/+1) lies 1.17 eV above the valence-band top and 4.78 eV below the conduction-band bottom. (+1/0) lies 1.67 eV above the valence-band top and 4.28 eV below the conduction-band bottom. (0/−1) lies 2.33 eV above the valence-band top and 3.62 eV below the conduction-band bottom. (−1/−2) lies 5.21 eV above the valence-band top and 0.74 eV below the conduction-band bottom. (−2/−3) lies 5.35 eV above the valence-band top and 0.60 eV below the conduction-band bottom. (−3/−4) lies 5.56 eV above the valence-band top and 0.39 eV below the conduction-band bottom.", "At a charge of +2, it has 6 O at 1.70 to 2.28 Å, where Zr had 6 O at 2.07 to 2.13 Å. At a charge of +1, with one unpaired electron and 79% of the atoms' spin on one Cr, it has 6 O at 1.77 to 2.21 Å, where Zr had 6 O at 2.07 to 2.13 Å. At a charge of 0, with two unpaired electrons and 92% of the atoms' spin on one Cr, it has 6 O at 1.91 to 2.04 Å, where Zr had 6 O at 2.07 to 2.13 Å. At a charge of −1, with three unpaired electrons and 98% of the atoms' spin on one Cr, it has 6 O at 2.02 to 2.05 Å, where Zr had 6 O at 2.07 to 2.13 Å. At a charge of −2, with four unpaired electrons and 82% of the atoms' spin on one Cr, it has 6 O at 2.01 to 2.04 Å, where Zr had 6 O at 2.07 to 2.13 Å.", "Formation energy, not settled: −0.02 eV with the Fermi level in mid-gap (−2.22 eV at the valence-band top and −4.73 eV at the conduction-band bottom), under the conditions of growth that favour the defect most, with chemical potentials, counted from the elements at 0 K, of −4.60 eV for Cr and −9.13 eV for Zr, in equilibrium with O₂ gas at 1000 K and 1 bar, solid Lu₂O₃ from the Materials Project and solid LuCrO₃ from the Materials Project. Where the energy is below zero, the defect would form until it had moved the Fermi level.", "At a charge of 0 the defect can capture an electron from the conduction-band bottom, which frees 3.62 eV. Its luminescence isn't settled, since its levels aren't, so these numbers are only for information. The atoms then move, by 1.6 amu^½ Å in mass-weighted distance, and give 0.96 eV to phonons, so the emission peaks at 2.67 eV. Of that relaxation, 0.36 eV is the correction for the cell's size, mostly for the ions' polarisation beyond it. The motion and its forces are only those within the cell. By the forces that set off that motion, the phonons' mean energy is 73 meV, and so the Huang–Rhys factor is 13. That makes the band 0.62 eV wide at half its height in the cold, and 0.66 eV at 300 K. The two states' parabolas cross 1.9 eV up, which is the classical barrier to capture without light. Any error in HSE06's gap passes into these energies.", "At a charge of 0, −2 and −4 at least one starting structure didn't settle, or rearranged the whole cell, and is left out. Where Cr has a partly filled d or f shell, its levels are less sure, since r²SCAN misplaces such a shell. The spin isn't settled, since with three unpaired electrons the charge of −3 lies only about 0.01 eV higher than with five; and with two unpaired electrons the charge of −4 lies only about 0.01 eV higher than with four.", "Another form of this crystal is 2 meV per atom lower, so this one may be unstable to a distortion that this supercell can't hold."]}, "run_times": {"this_property": ["Our DFT code, r²SCAN single point (19 atoms, 48 k-points): 23 s on 4 vCPUs (AMD EPYC).", "Our DFT code, HSE06 single point with band energies (19 atoms, 3×3×3 k-mesh, bands at 9 k-points): 3.9 min on 16 vCPUs (AMD EPYC).", "Our DFT code, r²SCAN single point with band energies (19 atoms, 100 k-points, bands at 4 k-points): 18 s on 16 vCPUs (AMD EPYC).", "Our DFT code, r²SCAN DFPT Γ-point phonons, permittivity and Born charges with their ground state (19 atoms, 48 k-points, further k-points of its own for the field's response): 88 s on 16 vCPUs (AMD EPYC).", "pydefect, finite-size charge corrections, 42 runs: 1 to 4 s each on 4 vCPUs, summing to 92 s.", "Its runs, timed or not, include those on the perfect crystal, and any on an element, but not those behind its hull of competing phases."]}}